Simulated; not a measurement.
{"formula": "La5Ru2Bi", "space_group": "I4/mcm", "property": "Bader charges", "method": {"name": "r²SCAN, with Bader's analysis of the density", "program": "our DFT code", "known_error": "In our tests on over 100 crystals, our DFT code's and VASP's mean charges of an element differed by 0.01 e in the median, and by about 0.3 e at most, in perchlorates, where our DFT code's match a calculation with all the electrons."}, "notes": ["Sites are numbered by element in the order of the structure's list, and are given only where an element's atoms differ by 0.05 e or more.", "A Bader charge is not an oxidation state: in a salt it's usually smaller, and in an alloy it also counts how the atoms share the space.", "Our own script averages the atoms' charges, and gives any maximum of the density on a bond between two like atoms of a non-metal or metalloid to those atoms.", "Electrons between the atoms, as in an electride, count as an atom's unless the density has a maximum there.", "The values leave out spin–orbit coupling."], "caution": "The crystal's structure or ground state is in some doubt; see the notes after the results.", "structure": {"cell": {"a": 8.301, "c": 14.064}, "sites": [["La", "4c", 0, 0, 0], ["La", "16l", 0.1546, 0.6546, 0.1302], ["Ru", "8h", 0.3049, 0.8049, 0], ["Bi", "4a", 0, 0, 0.25]], "relaxed_in": "r²SCAN", "starting_structure": "a calculated one from the Alexandria database"}, "values": {"mean_charges_e": {"La": 1.03, "Ru": -1.71, "Bi": -1.7}, "charges_of_unlike_sites_e": {"La1": 1.1, "La2": 1.01}, "mean_basin_volumes_Å3": {"La": 27.2, "Ru": 30.4, "Bi": 45.6}}, "ground_state": {"method": "r²SCAN", "program": "our DFT code", "energy_above_hull_meV_per_atom": 46, "magnetic_order": "none"}, "notes_on_the_results": {"notes": ["The remaining notes are on the crystal's structure and ground state.", "The crystal's relaxation moved far from the starting structure."]}, "run_times": {"this_property": ["Our DFT code, r²SCAN single point with Bader charges (16 atoms, 200 k-points): 51 s on 4 vCPUs (AMD EPYC)."]}}